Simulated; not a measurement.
{"formula": "BaPt2Si2", "space_group": "C2/c", "property": "relaxed structure and formation energy", "method": {"name": "r²SCAN", "program": "our DFT code", "known_error": "On alloys and other crystals with few anions or none in our tests, it missed measured formation enthalpies by 0.05 eV per atom and volumes by 1.5% on average. Its competing phases and elements may have used one too. Put on one zero, their energies agreed within 0.13 meV per atom in nine of ten, but about one magnetic run in fifty ended in another state."}, "notes": ["A learned potential took the relaxation's first steps, and DFT finished it. No distortion of lower symmetry was looked for, except any that an order of spins or orbitals brings, so the crystal may be unstable against one.", "The values with spin–orbit coupling rest on a further run, with no atom moved. All the others leave it out. In our tests on six compounds, our DFT code and VASP differed by 0.01 eV per atom on average in the coupling's effect on the formation energy.", "The hull is built from a list of measured and predicted phases of these elements, in the same method. Most of those were relaxed by a learned potential and then loosely by DFT, which in a few left the potential's cell as it was.", "In our tests the cohesive energies of 22 transition metals missed by 0.4 eV per atom on average, and a compound carries its elements' errors in proportion.", "The states at the Fermi level are averaged over about 0.1 eV.", "The formation energy is relative to bcc Ba, fcc Pt and diamond Si."], "caution": "Some of these results are doubtful; see the notes after them.", "values": {"formation_energy_eV_per_atom": -1.036, "energy_above_hull_meV_per_atom": 0, "cohesive_energy_eV_per_atom": 5.58, "band_gap_eV": 0.0, "states_at_fermi_level_per_eV_per_atom": 0.31, "unenhanced_sommerfeld_coefficient_mJ_per_K2_per_mol_of_atoms": 0.72, "density_g_per_cm3": 9.0, "volume_Å3_per_atom": 21.55, "magnetic_order": "none", "formation_energy_with_spin_orbit_eV_per_atom": -1.021, "band_gap_with_spin_orbit_eV": 0.0, "states_at_fermi_level_with_spin_orbit_per_eV_per_atom": 0.29, "dimensions_of_bonding": 3, "is_polar": false, "nearest_neighbours_Å": {"Pt–Si": 2.35, "Ba–Si": 3.34}, "neighbours": {"Ba": "8 Si at 3.34 to 3.97 Å, 10 Pt at 3.46 to 3.90 Å and 2 Ba at 4.22 Å [2 more Si at 4.15 Å]", "Pt": "4 Si at 2.35 to 2.44 Å, 2 Pt at 2.82 and 3.07 Å and 3 Ba (1 at 3.46, 1 at 3.66 and 1 at 3.70 Å)", "Si": "4 Pt at 2.35 to 2.44 Å, 2 Si at 2.70 and 3.68 Å and 3 Ba (1 at 3.34, 1 at 3.43 and 1 at 3.68 Å) [1 more Ba at 3.97 Å]"}, "lowest_mixture_of_other_formulas": [{"formula": "BaPt4Si4", "space_group": "I4/m", "share_of_atoms": 0.6, "formation_energy_eV_per_atom": -0.877, "structure_is_from": "Alexandria"}, {"formula": "BaPtSi", "space_group": "P2_13", "share_of_atoms": 0.4, "formation_energy_eV_per_atom": -1.078, "structure_is_from": "the Materials Project"}], "energy_above_that_mixture_meV_per_atom": -79}, "structure": {"cell": {"a": 10.798, "b": 6.907, "c": 7.775, "beta": 131.99}, "sites": [["Ba", "4e", 0, 0.1188, 0.25], ["Pt", "8f", 0.1212, 0.3998, 0.7097], ["Si", "8f", 0.1771, 0.3422, 0.0653]], "relaxed_in": "r²SCAN", "before_relaxation": {"source": "a guess, made by putting other elements into another crystal's structure, and relaxing or resizing it with learned potentials", "space_group": "C2/c", "cell": {"a": 10.806, "b": 6.89, "c": 7.803, "beta": 132.03}, "sites": [["Ba", "4e", 0, 0.1244, 0.25], ["Pt", "8f", 0.1183, 0.3986, 0.7093], ["Si", "8f", 0.1802, 0.3465, 0.0695]]}}, "notes_on_the_results": {"notes": ["Another structure of this formula, one built by analogy with a form of BaNi₂Si₂, in space group Cmcm, lies 96 meV per atom above the crystal.", "Not all of this formula's structures in our list were calculated, and another may lie nearer to the crystal in energy than the one that is 96 meV per atom higher.", "The relaxed crystal is itself among the listed phases, one built by analogy with a form of BaRu₂Ge₂.", "No lower state came from starting with parallel spins."]}, "run_times": {"relaxation_and_ground_state": ["The learned potential PET-MAD, first guess at the structure, which DFT may not use (10 atoms): 12 s on 4 vCPUs (Intel Xeon).", "Our DFT code, r²SCAN single point, 2 runs (10 atoms): 12 s (180 k-points, light settings) and 13 s (45 k-points, spin-polarised) on 4 vCPUs (AMD EPYC).", "Our DFT code, r²SCAN single point, 3 runs (10 atoms): from 8 s (180 k-points, spin-polarised, light settings) to 12 s (420 k-points) on 16 vCPUs (AMD EPYC), summing to 29 s.", "Our DFT code, r²SCAN relaxation (10 atoms, 180 k-points, 6 steps): 16 s on 16 vCPUs (AMD EPYC).", "Our DFT code, r²SCAN single point with band energies (10 atoms, 6×6×6 k-mesh, bands at 282 k-points): 15 s on 16 vCPUs (AMD EPYC).", "Our DFT code, r²SCAN single point with density of states (10 atoms, 100 k-points, 800-point k-mesh for the density of states): 8 s on 16 vCPUs (AMD EPYC).", "Our DFT code, r²SCAN+SOC single point with density of states (10 atoms, 100 k-points, 800-point k-mesh for the density of states): 43 s on 16 vCPUs (AMD EPYC).", "Together these used 32 vCPU-minutes."]}}